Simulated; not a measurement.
{"formula": "Y2ZnMnO6", "space_group": "P2_1/c", "property": "lattice thermal conductivity", "of": {"temperature_K": 600}, "method": {"name": "the phonons' Boltzmann equation with three-phonon, four-phonon and isotope scattering but none by spins, and wave-like tunnelling between branches, on forces from r²SCAN+U", "program": "The DFT code, phono3py 4.13 and FourPhonon 1.3, with our own scripts for the force constants", "known_error": "In our test of r²SCAN near 300 K on 7 crystals with such strongly damped phonons, it was typically a factor of 1.4 from the measured value, and mostly too low. None of those was a metal or a magnet, or held hydrogen."}, "notes": ["The crystal is taken as perfectly ordered, and any mixing of its elements on one kind of site, as in a solid solution, would usually lower the conductivity, and greatly if their masses differ widely.", "The conductivity is a mean over directions, for the perfect lattice as it is at 0 K, whether or not that survives to this temperature.", "The force constants were fitted to the forces in 70 randomly displaced supercells, with Born charges found by perturbation theory with PBEsol+U, on the crystal as relaxed in that, with a U of 3.9 eV on Mn.", "The forces are those of the ferromagnetic state that was calculated, at 0 K. Heat that the spins carry is left out, and so is their scattering of phonons. That scattering would lower the lattice's part, above all where the spins are disordered. In our test at 300 K, MnF₂, MnO and MnTe, and NiO and Fe₂O₃ with a U, came out at 0.7 to 1.4 times their measured conductivities, but Cr₂O₃ at 3.4 times.", "The strongest bonds set the cubic forces' share, which says little of a loosely held atom.", "The carriers' medians are weighted by the heat that each mode carries, and that of the free path needn't be the product of the other two. These medians follow whichever modes still carry the heat, so more scattering can raise them.", "Branches are counted from the lowest at each wavevector.", "The phonons' mesh has 315 wavevectors, and a listed mode's share of the heat is that of all its equivalent wavevectors together. The modes nearest Γ also stand for the longer waves that the mesh misses, so their shares, and those of the lowest frequencies, depend on the mesh.", "Tunnelling between branches is in the conductivity, and is left out of the shares of the heat and of the medians.", "The heat capacity and the diffusivity too are the vibrations' alone.", "Wavevectors q are in the reciprocal axes of the conventional cell.", "The remaining notes are on the crystal's structure and ground state.", "In our tests on oxides, the gap in r²SCAN with a U missed measured ones by 0.5 eV on average, and was about as often too wide as too narrow.", "r²SCAN+U can choose the wrong magnetic order, or give one to a crystal that really has none."], "caution": "Some of these results are doubtful; see the notes after them.", "structure": {"cell": {"a": 5.246, "b": 5.579, "c": 9.141, "beta": 124.71}, "sites": [["Y", "4e", 0.2298, 0.0713, 0.7487], ["Zn", "2a", 0, 0, 0], ["Mn", "2d", 0.5, 0, 0.5], ["O", "4e", 0.1518, 0.184, 0.4478], ["O", "4e", 0.2627, 0.7095, 0.4416], ["O", "4e", 0.3685, 0.0381, 0.2599]], "relaxed_in": "r²SCAN+U (U = 1.7 eV on Mn)", "starting_structure": "a calculated one from the Alexandria database"}, "values": {"conductivity_W_per_m_K": 2.8, "conductivity_by_axis_W_per_m_K": {"a": 2.7, "b": 2.6, "c": 2.8}, "principal_conductivities_W_per_m_K": [2.6, 2.7, 3.1], "isotopically_pure_conductivity_W_per_m_K": 2.8, "conductivity_in_100_nm_grains_W_per_m_K": 2.4, "conductivity_by_axis_within_one_100_nm_grain_W_per_m_K": {"a": 2.3, "b": 2.3, "c": 2.4}, "frequency_below_which_heat_is_carried_in_100_nm_grains_cm-1": {"50%": 82, "90%": 284}, "percent_of_heat_by_the_lowest_three_branches_in_100_nm_grains": 66, "lattice_thermal_diffusivity_mm2_per_s": 0.79, "isochoric_heat_capacity_MJ_per_m3_K": 3.52, "heat_carriers": {"median_free_path_nm": 16, "median_speed_km_per_s": 3.4, "median_lifetime_ps": 3.6, "percent_of_heat_capacity_that_carries_half_the_heat": 0.42}, "frequency_below_which_heat_is_carried_cm-1": {"50%": 69, "90%": 242}, "percent_of_heat_by_frequency_cm-1": {"0 to 50": 25, "50 to 100": 47, "100 to 150": 9, "150 to 200": 7, "200 to 250": 3, "250 to 300": 2, "300 to 350": 1, "350 to 400": 1, "400 to 450": 1, "450 to 500": 1, "over 500": 4}, "percent_of_heat_by_branch": {"1": 20, "2": 26, "3": 26, "4": 3, "5": 2, "6": 1, "7 to 60": 22}, "modes_that_carry_the_most_heat": [{"branch": 3, "at": "q = (1/9, 0, 0)", "equivalent_wavevectors": 2, "frequency_cm-1": 60, "speed_km_per_s": 6.8, "lifetime_ps": 9.7, "percent_of_heat": 4.6}, {"branch": 3, "at": "q = (1/9, 0, −1/5)", "equivalent_wavevectors": 2, "frequency_cm-1": 56, "speed_km_per_s": 6.7, "lifetime_ps": 9.2, "percent_of_heat": 4.0}, {"branch": 3, "at": "q = (0, 1/7, 1/5)", "equivalent_wavevectors": 4, "frequency_cm-1": 89, "speed_km_per_s": 6.7, "lifetime_ps": 4.3, "percent_of_heat": 3.5}, {"branch": 3, "at": "q = (0, 1/7, 0)", "equivalent_wavevectors": 2, "frequency_cm-1": 58, "speed_km_per_s": 6.6, "lifetime_ps": 6.6, "percent_of_heat": 3.3}, {"branch": 2, "at": "q = (0, 1/7, 0)", "equivalent_wavevectors": 2, "frequency_cm-1": 37, "speed_km_per_s": 4.2, "lifetime_ps": 16, "percent_of_heat": 3.2}, {"branch": 2, "at": "q = (0, 0, 1/5)", "equivalent_wavevectors": 2, "frequency_cm-1": 40, "speed_km_per_s": 4.3, "lifetime_ps": 15, "percent_of_heat": 2.9}, {"branch": 3, "at": "q = (1/9, 1/7, 0)", "equivalent_wavevectors": 4, "frequency_cm-1": 84, "speed_km_per_s": 6.4, "lifetime_ps": 3.3, "percent_of_heat": 2.5}, {"branch": 2, "at": "q = (1/9, 1/7, −1/5)", "equivalent_wavevectors": 4, "frequency_cm-1": 45, "speed_km_per_s": 3.7, "lifetime_ps": 9.2, "percent_of_heat": 2.3}], "heat_capacity_weighted_anharmonic_linewidth_percent_of_frequency": 4.9, "cubic_forces_at_classical_thermal_displacements_percent_of_harmonic": 20, "four_phonon_percent_of_heat_carrying_phonons_scattering": 12, "tunnelling_percent_of_conductivity": 26}, "ground_state": {"method": "r²SCAN+U", "program": "dft", "energy_above_hull_meV_per_atom": 0, "magnetic_order": "ferromagnetic"}, "notes_on_the_results": {"notes": ["The direction of the lowest principal value lies along b.", "The conductivity would be 10% higher without four-phonon scattering, and unchanged in the relaxation-time approximation.", "Our own correction for the longest sound waves, which phono3py's mesh samples poorly, gives 14% of the conductivity.", "The grains' walls are taken to scatter every phonon. The conductivity in grains includes 0.73 W/(m K) of tunnelling, which was calculated again with the walls' scattering added to the modes' widths. The values by axis within one grain include tunnelling.", "Tunnelling isn't calculated again for the mean values without four-phonon scattering and with one isotope of each element, but is held at 0.73 W/(m K).", "By the fitted force constants, the lowest optical mode at Γ is 104 cm⁻¹, with 67% of its kinetic energy on Y and 17% on O; and the lowest mode of the waves that double the cell, at q = (0, 0, 1/2), is 77 cm⁻¹, moving the atoms mostly along a, with 50% of its kinetic energy on Y, 22% on O, 16% on Zn and 12% on Mn. A mode can be low because its atoms are heavy, so these shares needn't show which atom is held most loosely.", "At 600 K its phonons are strongly damped. Heat then also shifts their frequencies, which is left out, and can change the value by a third or more.", "A separate calculation of its harmonic spectrum, by frozen waves, found no imaginary mode at its own wavevectors."]}, "run_times": {"this_property": ["Drawing of randomly displaced supercells: 2 s on 4 vCPUs (AMD EPYC).", "r²SCAN+U single point, 74 runs (spin-polarised): from 11 s (60 atoms, 6 k-points) to 40 s (100 atoms, 2×2×2 k-mesh) on 16 vCPUs (AMD EPYC), summing to 29 min.", "PBEsol+U single point (20 atoms, 48 k-points, spin-polarised): 14 s on 4 vCPUs (AMD EPYC).", "PBEsol+U single point (20 atoms, 200 k-points, spin-polarised): 15 s on 16 vCPUs (AMD EPYC).", "PBEsol+U relaxation (20 atoms, 48 k-points, spin-polarised, 6 steps): 12 s on 16 vCPUs (AMD EPYC).", "PBEsol+U single point with band energies, 2 runs (20 atoms, 200 k-points, spin-polarised): 23 s (bands at 48 k-points) and 29 s (bands at 116 k-points) on 16 vCPUs (AMD EPYC).", "PBEsol+U DFPT permittivity and Born charges with their ground state (20 atoms, 72 k-points, further k-points of its own for the field's response, spin-polarised): 54 s on 16 vCPUs (AMD EPYC).", "phono3py and FourPhonon, phonon Boltzmann transport with three-phonon scattering and randomly sampled four-phonon processes, after a fit of force constants to given forces (20 atoms, 315 three-phonon q-points): 5.9 min on 16 vCPUs (Intel Xeon).", "Together these used 9.8 vCPU-hours."]}}